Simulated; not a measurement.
{"formula": "LaAu", "space_group": "Pnma", "property": "relaxed structure and ground state", "method": {"name": "r²SCAN0", "program": "dft", "in_general": "The crystal is relaxed with density functional theory in a plane-wave PAW code, using r²SCAN0, a hybrid of r²SCAN with a quarter of exact exchange, with spin. DFT starts from a learned potential's guess (PET-MAD or PET-OMat) where that lies near the starting structure, and from the starting structure too where the guess goes far. A few collinear magnetic orders are tried wherever a moment survives, and the relaxation keeps the starting symmetry unless such an order lowers it. All this is at 0 K, for perfectly ordered crystals, without zero-point energy, spin–orbit coupling, a Hubbard U or long-range dispersion forces. Here r²SCAN relaxes each crystal first and searches its magnetic orders. r²SCAN0 then relaxes it again on a coarser k-mesh, and its energy is corrected to the usual mesh by the change that r²SCAN shows between the two. In HSE06, where we tested it, that leaves an error of about 2 meV per atom in an insulator, and up to 20 in a metal. Where both functionals give a crystal no moments and a gap of over 0.15 eV, and r²SCAN shows that the coarser mesh displaces its structure, that is corrected in the same way."}, "notes": ["r²SCAN0 began from r²SCAN's result, and ran on a coarser k-mesh. Its energy is corrected to the usual mesh by the change that r²SCAN shows between the two, which in a metal leaves it uncertain by 5 to 20 meV per atom."], "values": {"volume_Å3_per_atom": 27.76, "density_g_per_cm3": 10.04, "formation_energy_eV_per_atom": -0.921, "band_gap_eV": 0.0, "magnetic_order": "none"}, "structure": {"cell": {"a": 7.717, "b": 4.956, "c": 5.808}, "sites": [["La", "4c", 0.1875, 0.25, 0.1365], ["Au", "4c", 0.037, 0.25, 0.6421]], "relaxed_in": "r²SCAN0", "starting_structure": "a calculated one from the Materials Project", "before_relaxation": {"space_group": "Pnma", "cell": {"a": 7.651, "b": 4.894, "c": 5.885}, "sites": [["La", "4c", 0.1878, 0.25, 0.147], ["Au", "4c", 0.0399, 0.25, 0.6513]]}}, "notes_on_the_results": {"notes": ["Relaxed LaAu: space group Pnma, 8 atoms in the primitive cell, 27.76 Å³ per atom, 10.04 g/cm³", "Neighbours: La has 7 Au at 3.10 to 3.29 Å and 4 La at 3.94 Å. Au has 2 Au at 3.03 Å and 7 La at 3.10 to 3.29 Å.", "Formation energy: −0.921 eV per atom, from double hcp La (space group P6_3/mmc) and fcc Au (space group Fm-3m).", "Magnetism: no moments. No lower state with moments came from a search in r²SCAN.", "r²SCAN had relaxed the crystal to 27.61 Å³ per atom.", "Band gap (r²SCAN0): none, so it is a metal."]}, "run_times": {"this_calculation": ["r²SCAN single point, 12 runs (8 atoms): from 10 s (144 k-points, light settings) to 41 s (144 k-points, spin-polarised, light settings) on 4 vCPUs, summing to 4.2 min.", "r²SCAN single point, 2 runs (16 atoms, 105 k-points, spin-polarised, light settings): 18 to 22 s each on 16 vCPUs (AMD EPYC).", "r²SCAN relaxation (8 atoms, 180 k-points, 7 steps): 17 s on 16 vCPUs (AMD EPYC).", "r²SCAN0 relaxation (8 atoms, 64 k-points, 9 steps): 7.7 min on 16 vCPUs (AMD EPYC).", "Together these used 2.6 vCPU-hours."]}}